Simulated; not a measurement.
{"formula": "K2Tl2IrO6", "space_group": "C2/m", "property": "magnetic ground state among collinear orders", "method": {"name": "r²SCAN", "program": "The DFT code, and the DFT code for spin–orbit coupling, in r²SCAN's locally collinear form", "known_error": "On oxides and halides that come out as metals without a U in our tests, it told rightly whether a magnet has a net moment or is an antiferromagnet in 25 of 44, and gave moments to 32 of 38 that have no magnetic order. Its competing phases and elements may have used any of our builds. Put on one zero, their energies agreed within 0.13 meV per atom in nine of ten, but about one magnetic run in fifty ended in another state."}, "notes": ["The moments are spins alone, and a site's is that within a sphere whose radius is about 0.4 of its atom's shortest bond. That holds only a third to three quarters of a 4d or 5d ion's spin.", "A label such as O1 counts that element's sites, in the structure's order.", "The values with spin–orbit coupling rest on a further run, with no atom moved and the spins started along c. All the others leave it out.", "Without a U, r²SCAN can turn an insulating oxide or halide with moments into a metal.", "The magnetic orders were compared without spin–orbit coupling, which is strong on Ir, and can change which is lowest.", "r²SCAN can give a metal moments that are too large, or that the real one lacks, and can choose the wrong order."], "caution": "Some of these results are doubtful; see the notes after them.", "structure": {"cell": {"a": 5.912, "b": 9.949, "c": 6.386, "beta": 108.29}, "sites": [["K", "4g", 0, 0.1721, 0], ["Tl", "4h", 0, 0.3363, 0.5], ["Ir", "2c", 0, 0, 0.5], ["O", "4i", 0.2209, 0, 0.3226], ["O", "8j", 0.2021, 0.1446, 0.6777]], "relaxed_in": "r²SCAN", "starting_structure": "a calculated one from the Alexandria database"}, "values": {"magnetic_order": "ferromagnetic", "kind_of_order_is_decided_in_this_method": false, "net_moment_μB_per_formula_unit": 1.0, "magnetisation_T": 0.065, "site_moments_μB": {"Ir": 0.51, "O1": 0.04, "O2": 0.05}, "spin_polarisation_at_fermi_level_percent": -100, "whole_band_gap_of_the_insulating_spin_eV": 1.02, "with_spin_orbit": {"sizes_of_spin_moments_μB": {"Ir": 0.43}, "net_spin_moment_μB_per_formula_unit": 0.84}, "without_it_on_the_same_k_points": {"sizes_of_spin_moments_μB": {"Ir": 0.51}, "net_spin_moment_μB_per_formula_unit": 1.0}, "list_of_orders": [{"order": "parallel spins", "energy_meV_per_magnetic_atom": 0}, {"order": "spins opposed in none of the Ir–Ir pairs at 5.79 Å and all at 6.39 Å", "energy_meV_per_magnetic_atom": 0.4}, {"order": "spins opposed in 1/4 of the Ir–Ir pairs at 5.79 Å and half at 6.39 Å", "energy_meV_per_magnetic_atom": 44}, {"order": "spins opposed in half of the Ir–Ir pairs at 5.79 Å and all at 6.39 Å (0.3 μB on Ir)", "energy_meV_per_magnetic_atom": 50}, {"order": "spins opposed in all of the Ir–Ir pairs at 5.79 Å and all at 6.39 Å (0.2 μB on Ir)", "energy_meV_per_magnetic_atom": 60}]}, "ground_state": {"method": "r²SCAN", "program": "The DFT code, and the DFT code for spin–orbit coupling, in r²SCAN's locally collinear form", "energy_above_hull_meV_per_atom": 0}, "notes_on_the_results": {"notes": ["By their coarse meshes of k-points, the list's energies can be several meV off.", "The polarisation is averaged over about 0.1 eV, and is negative since it favours the minority spin.", "The magnetic order is undecided, since the lowest states are too close to rank with confidence. One of them has opposed spins and no net moment, and the values are for another.", "This is the lowest state found from eight collinear starts. The list's distances and energies, per Ir, are from rougher runs with fewer k-points, on the structure relaxed from parallel spins. With the full k-points, and relaxed only where that promised a gain, the best other state lies 0.2 meV per Ir higher. The list leaves out further states, from +50 up.", "The ground state's Fermi level lies about 0.4 eV below a gap of about 0.3 eV, with 1 hole between them for every 11 atoms. It is a half-metal, with its gap in the majority spin.", "With spin–orbit coupling, Ir's spin density can point many ways within each atom, and r²SCAN has no unique form for that. The run with it takes the locally collinear form, which follows the spin's direction at each point. The gap and Ir's spin can depend strongly on that choice, and on the code. The projected form, which is the DFT code's default and takes only the spin along one axis, tends to give narrower gaps, and the multicollinear form wider ones. None is known to be the most accurate.", "The integral of the spin density's size, whatever its direction, is 1.02 μB per formula unit with the coupling and 1.16 without it."]}}